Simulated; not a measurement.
{"formula": "Ti2PdPtAl2", "space_group": "P-6m2", "property": "magnetic ground state among collinear orders", "method": {"name": "r²SCAN", "program": "dft", "known_error": "On metals with no moment on V to Ni or in an f shell in our tests, it told rightly whether a magnet has a net moment or is an antiferromagnet in 4 of 7, gave moments to 7 of 18 that have no magnetic order, and made weak magnets' moments several times too large. Its competing phases and elements may have used any of our builds. Put on one zero, their energies agreed within 0.13 meV per atom in nine of ten, but about one magnetic run in fifty ended in another state."}, "notes": ["The moments are spins alone, and a site's is that within a sphere whose radius is about 0.4 of its atom's shortest bond.", "The values with spin–orbit coupling rest on a further run, with no atom moved and the spins started along c. All the others leave it out.", "r²SCAN can give a metal moments that are too large, or that the real one lacks, and can choose the wrong order."], "caution": "Some of these results are doubtful; see the notes after them.", "values": {"magnetic_order": "antiferromagnetic", "kind_of_order_is_decided_in_this_method": true, "net_moment_μB_per_formula_unit": 0.0, "site_moments_μB": {"Ti": [0.43, -0.43]}, "with_spin_orbit": {"sizes_of_spin_moments_μB": {"Ti": 0.44}}, "without_it_on_the_same_k_points": {"sizes_of_spin_moments_μB": {"Ti": 0.45}}, "list_of_orders": [{"order": "the ground state's order (spins opposed in none of the Ti–Ti pairs at 2.75 Å, all at 2.80 Å and none at 4.39 Å)", "energy_meV_per_magnetic_atom": -10.6}, {"order": "spins opposed in none of the Ti–Ti pairs at 2.75 Å, all at 2.80 Å and 2/3 at 4.39 Å", "energy_meV_per_magnetic_atom": -9.5}, {"order": "spins opposed in none of the Ti–Ti pairs at 2.75 Å, all at 2.80 Å and 1/3 at 4.39 Å", "energy_meV_per_magnetic_atom": -9.1}, {"order": "parallel spins (0.6 μB on Ti)", "energy_meV_per_magnetic_atom": 0}, {"order": "spins opposed in all of the Ti–Ti pairs at 2.75 Å, none at 2.80 Å and none at 4.39 Å", "energy_meV_per_magnetic_atom": 13.5}]}, "structure": {"cell": {"a": 4.41, "c": 5.462}, "sites": [["Ti", "2g", 0, 0, 0.2553], ["Pd", "1c", "1/3", "2/3", 0], ["Pt", "1f", "2/3", "1/3", 0.5], ["Al", "1d", "1/3", "2/3", 0.5], ["Al", "1e", "2/3", "1/3", 0]], "relaxed_in": "r²SCAN", "starting_structure": "a calculated one from the Open Quantum Materials Database"}, "ground_state": {"method": "r²SCAN", "program": "dft", "energy_above_hull_meV_per_atom": 5}, "notes_on_the_results": {"notes": ["By their coarse meshes of k-points, the list's energies can be several meV off.", "Spins are parallel out to 2.67 Å, and opposed in all of the Ti–Ti pairs at 2.79 Å. The spins form (001) layers 2.8 Å apart, two up and two down.", "This is the lowest state found from ten collinear starts. The list's distances and energies, per Ti, are from rougher runs with fewer k-points, on the structure relaxed from parallel spins. With the two compared states relaxed and with the full k-points, this state lies 17.5 meV per Ti below parallel spins. The list leaves out further states, from +3.3 up."]}}